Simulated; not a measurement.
{"formula": "CaBi2Ta2O9", "space_group": "C2/m", "property": "band gap", "method": {"name": "HSE06, without phonons or spin–orbit coupling, but for the values that name the coupling", "program": "dft", "known_error": "In our tests on 25 oxides of early transition metals to which it gave 2 to 4 eV, HSE06 missed the measured gap, mostly an edge of absorption, by 0.4 eV on average, and was usually too wide."}, "notes": ["The change that spin–orbit coupling makes to the gap is from HSE06 made self-consistent with it.", "Coordinates of k are in the reciprocal axes of the conventional cell."], "values": {"band_gap_eV": 3.62, "gap_type": "indirect", "valence_top_at": "zone-boundary point k = (0.5, 0.5, 0)", "conduction_bottom_at": "zone-boundary point k = (0, 0, 0.5)", "least_direct_gap_eV": 4.15, "least_direct_gap_at": "Γ", "band_gap_with_spin_orbit_eV": 3.55, "least_direct_gap_with_spin_orbit_eV": 4.16}, "structure": {"cell": {"a": 5.521, "b": 5.521, "c": 12.757, "beta": 99.05}, "sites": [["Ca", "2a", 0, 0, 0], ["Bi", "4i", 0.2511, 0, 0.3995], ["Ta", "4i", 0.4333, 0, 0.8366], ["O", "2b", 0, 0.5, 0], ["O", "4h", 0, 0.2537, 0.5], ["O", "4i", 0.3988, 0, 0.6865], ["O", "8j", 0.1982, 0.2518, 0.8555]], "relaxed_in": "r²SCAN", "starting_structure": "a calculated one from the Materials Project"}, "ground_state": {"method": "r²SCAN", "program": "dft", "energy_above_hull_meV_per_atom": 44, "band_gap_eV": 2.73, "band_gap_with_spin_orbit_eV": 2.7, "magnetic_order": "none"}, "notes_on_the_results": {"notes": ["The remaining notes are on the crystal's structure and ground state.", "The crystal's relaxation began in space group P-1 with 14 atoms in the primitive cell, and ended within 0.03 Å of the higher symmetry of space group C2/m.", "The crystal lies 44 meV per atom above another structure of this formula, a measured one (COD 1526607) in space group Cmc2_1."]}, "run_times": {"this_property": ["HSE06 single point with band energies, 2 runs (14 atoms): 11 s (18 k-points, bands at 2 k-points) and 31 s (50 k-points, bands at 7 k-points) on 16 vCPUs (AMD EPYC).", "HSE06+SOC single point with band energies (14 atoms, 18 k-points, bands at 2 k-points): 60 s on 16 vCPUs (AMD EPYC).", "Together these used 27 vCPU-minutes."]}}